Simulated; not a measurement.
{"material": "amorphous Zr₀.₆Ti₀.₄O₁.₂₂N₀.₅₂ on GaN", "family": "amorphous insulators on GaN and silicon carbide", "design": {"channel": "GaN", "host": "Zr", "guest": "Ti", "share": 0.4, "nitrogen": 0.3}, "what": "one periodic stack of amorphous Zr₀.₆Ti₀.₄O₁.₂₂N₀.₅₂ and GaN(0001), with two interfaces", "formula": "Ga120Ti16Zr24H18N144O53", "method": "Quenched from the melt with the learned potential PET-MAD, and partly relaxed in r²SCAN with the channel's inner planes held. The barriers use this stack's line-up, HSE06 edges for the channel, and dielectric-dependent PBE0 edges for the vibrating glass. The channel is two mirrored halves, whose backs are capped with hydrogen and face each other across a gap.", "check_against_measurements": {"summary": "Barriers for holes were compared with 18 photoemission values from three groups, mostly of simple oxides on GaN. A change of insulator within one group's values was 0.63 eV off, against 1.03 eV for predicting no change, but among the metal oxides alone it was hardly better than predicting no change. Barriers for electrons failed the same check (1.6 eV off, no better than no change), and oxynitrides, the interface's own dipole and the other properties are unchecked.", "properties": {"barrier for holes": {"bar": "missed, with an error in a change of 0.63 eV, where 0.5 was allowed and predicting no change gives 1.03", "least_change_taken_as_resolved": "0.65 eV"}}, "failed": {"barrier for electrons": "an error in a change of 1.63 eV, against a bar of 0.50 and 1.60 for predicting no change"}}, "known_limit": "Against 12 measured cases on GaN and SiC, ten of this method's conduction edges were within about 0.8 eV, as often high as low. MgO's was about 3 eV too low, and that of an oxide of Al and Ti 1.5 eV too high. So a change in the barrier for electrons between insulators was no better than predicting none.", "caveats": ["By our own rule, a cell is partly crystallised if its cations' strongest Bragg peak is over half a perfect crystal's. Glassy ones have 0.15 to 0.4 of it, and some lie between.", "The hybrid's gaps of these glasses can miss those of real films by about 2 eV either way. Silica's is 9.9 eV against a measured 8.9 (Afanas'ev and Stesmans, 2000), and MgO's barriers on GaN are 2.3 eV for holes and 0.1 for electrons, against a measured 1.2 and 2.8 (Supardan and colleagues, 2019)."], "against_photoemission": "This very pair wasn't compared. In the check's ZrO₂ on GaN, the insulator's conduction edge over the channel's valence edge is 0.32 eV below one group's measured value, and the barrier for holes is 0.75 eV above one group's measured value. Nitrogen moves the valence edge, and this design may miss by another amount.", "quench_ps": 13.8, "partly_crystallised": false, "strongest_bragg_peak_of_the_cations": 0.198, "barriers_ev": {"electrons": 0.338, "holes": 0.099}, "r2scan_gap_at_one_k_point_ev": 1.975, "largest_force_left_ev_angstrom": 0.072, "structure_from_learned_potential": {"lattice_angstrom": [[9.567, 5.524, 0.0], [-9.567, 5.524, 0.0], [0.0, 0.0, 44.543]], "sites_fractional": [["Ga", 0.9998, 0.5018, 0.6301], ["Ga", 0.1678, 0.8323, 0.6277], ["Ga", 0.0009, 0.9986, 0.6302], ["Ga", 0.1684, 0.3328, 0.6299], ["Ga", 0.3324, 0.668, 0.6314], ["Ga", 0.3333, 0.1664, 0.6289], ["Ga", 0.4997, 0.5045, 0.6281], ["Ga", 0.6698, 0.8344, 0.6292], ["Ga", 0.4998, 0.9965, 0.6322], ["Ga", 0.6704, 0.334, 0.628], ["Ga", 0.8361, 0.6684, 0.6319], ["Ga", 0.8313, 0.1609, 0.6278], ["N", 0.1667, 0.6651, 0.6149], ["N", 0.3356, 0.0, 0.6156], ["N", 0.1668, 0.1654, 0.6154], ["N", 0.3308, 0.5016, 0.615], ["N", 0.5008, 0.8325, 0.6163], ["N", 0.501, 0.3356, 0.6158], ["N", 0.6709, 0.668, 0.6153], ["N", 0.8362, 0.9982, 0.6143], ["N", 0.6649, 0.1627, 0.6153], ["N", 0.8346, 0.5026, 0.6155], ["N", 0.0004, 0.833, 0.6152], ["N", 0.9992, 0.3328, 0.616], ["Ga", 0.167, 0.6661, 0.5714], ["Ga", 0.3342, 0.0, 0.5716], ["Ga", 0.1663, 0.1663, 0.5716], ["Ga", 0.3327, 0.5006, 0.5715], ["Ga", 0.4998, 0.8332, 0.5722], ["Ga", 0.5, 0.3338, 0.5715], ["Ga", 0.6681, 0.6672, 0.5716], ["Ga", 0.8339, 0.9994, 0.571], ["Ga", 0.6659, 0.1653, 0.5714], ["Ga", 0.834, 0.5012, 0.5716], ["Ga", 0.9994, 0.8331, 0.5716], ["Ga", 0.0003, 0.3337, 0.5718], ["N", 0.0, 0.5, 0.5572], ["N", 0.1667, 0.8333, 0.5572], ["N", 0.0, 0.0, 0.5572], ["N", 0.1667, 0.3333, 0.5572], ["N", 0.3333, 0.6667, 0.5572], ["N", 0.3333, 0.1667, 0.5572], ["N", 0.5, 0.5, 0.5572], ["N", 0.6667, 0.8333, 0.5572], ["N", 0.5, 0.0, 0.5572], ["N", 0.6667, 0.3333, 0.5572], ["N", 0.8333, 0.6667, 0.5572], ["N", 0.8333, 0.1667, 0.5572], ["Ga", 0.0, 0.5, 0.5133], ["Ga", 0.1667, 0.8333, 0.5133], ["Ga", 0.0, 0.0, 0.5133], ["Ga", 0.1667, 0.3333, 0.5133], ["Ga", 0.3333, 0.6667, 0.5133], ["Ga", 0.3333, 0.1667, 0.5133], ["Ga", 0.5, 0.5, 0.5133], ["Ga", 0.6667, 0.8333, 0.5133], ["Ga", 0.5, 0.0, 0.5133], ["Ga", 0.6667, 0.3333, 0.5133], ["Ga", 0.8333, 0.6667, 0.5133], ["Ga", 0.8333, 0.1667, 0.5133], ["N", 0.1667, 0.6667, 0.4989], ["N", 0.3333, 1.0, 0.4989], ["N", 0.1667, 0.1667, 0.4989], ["N", 0.3333, 0.5, 0.4989], ["N", 0.5, 0.8333, 0.4989], ["N", 0.5, 0.3333, 0.4989], ["N", 0.6667, 0.6667, 0.4989], ["N", 0.8333, 1.0, 0.4989], ["N", 0.6667, 0.1667, 0.4989], ["N", 0.8333, 0.5, 0.4989], ["N", 0.0, 0.8333, 0.4989], ["N", 1.0, 0.3333, 0.4989], ["Ga", 0.1667, 0.6667, 0.455], ["Ga", 0.3333, 1.0, 0.455], ["Ga", 0.1667, 0.1667, 0.455], ["Ga", 0.3333, 0.5, 0.455], ["Ga", 0.5, 0.8333, 0.455], ["Ga", 0.5, 0.3333, 0.455], ["Ga", 0.6667, 0.6667, 0.455], ["Ga", 0.8333, 1.0, 0.455], ["Ga", 0.6667, 0.1667, 0.455], ["Ga", 0.8333, 0.5, 0.455], ["Ga", 0.0, 0.8333, 0.455], ["Ga", 1.0, 0.3333, 0.455], ["N", 0.0, 0.5, 0.4406], ["N", 0.1667, 0.8333, 0.4406], ["N", 0.0, 0.0, 0.4406], ["N", 0.1667, 0.3333, 0.4406], ["N", 0.3333, 0.6667, 0.4406], ["N", 0.3333, 0.1667, 0.4406], ["N", 0.5, 0.5, 0.4406], ["N", 0.6667, 0.8333, 0.4406], ["N", 0.5, 0.0, 0.4406], ["N", 0.6667, 0.3333, 0.4406], ["N", 0.8333, 0.6667, 0.4406], ["N", 0.8333, 0.1667, 0.4406], ["Ga", 0.0, 0.5, 0.3967], ["Ga", 0.1667, 0.8333, 0.3967], ["Ga", 0.0, 0.0, 0.3967], ["Ga", 0.1667, 0.3333, 0.3967], ["Ga", 0.3333, 0.6667, 0.3967], ["Ga", 0.3333, 0.1667, 0.3967], ["Ga", 0.5, 0.5, 0.3967], ["Ga", 0.6667, 0.8333, 0.3967], ["Ga", 0.5, 0.0, 0.3967], ["Ga", 0.6667, 0.3333, 0.3967], ["Ga", 0.8333, 0.6667, 0.3967], ["Ga", 0.8333, 0.1667, 0.3967], ["N", 0.1667, 0.6667, 0.3823], ["N", 0.3333, 1.0, 0.3823], ["N", 0.1667, 0.1667, 0.3823], ["N", 0.3333, 0.5, 0.3823], ["N", 0.5, 0.8333, 0.3823], ["N", 0.5, 0.3333, 0.3823], ["N", 0.6667, 0.6667, 0.3823], ["N", 0.8333, 1.0, 0.3823], ["N", 0.6667, 0.1667, 0.3823], ["N", 0.8333, 0.5, 0.3823], ["N", 0.0, 0.8333, 0.3823], ["N", 1.0, 0.3333, 0.3823], ["H", 0.3333, 1.0, 0.3594], ["H", 0.1667, 0.1667, 0.3594], ["H", 0.3333, 0.5, 0.3594], ["H", 0.5, 0.8333, 0.3594], ["H", 0.6667, 0.6667, 0.3594], ["H", 0.6667, 0.1667, 0.3594], ["H", 0.8333, 0.5, 0.3594], ["H", 0.0, 0.8333, 0.3594], ["H", 1.0, 0.3333, 0.3594], ["Ga", 0.0023, 0.5039, 0.9999], ["Ga", 0.1674, 0.8361, 0.0003], ["Ga", 0.0058, 0.0084, 0.0021], ["Ga", 0.1681, 0.3361, 0.9973], ["Ga", 0.3341, 0.6682, 0.9978], ["Ga", 0.3379, 0.1704, 0.0002], ["Ga", 0.5031, 0.5058, 0.9954], ["Ga", 0.668, 0.838, 0.0055], ["Ga", 0.5015, 0.0006, 0.0007], ["Ga", 0.6668, 0.3341, 0.9997], ["Ga", 0.8345, 0.6744, 0.0017], ["Ga", 0.8337, 0.1677, 0.9998], ["N", 0.1685, 0.6685, 0.0139], ["N", 0.3345, 0.0011, 0.0145], ["N", 0.172, 0.1732, 0.0144], ["N", 0.3361, 0.5015, 0.0126], ["N", 0.4976, 0.8343, 0.0153], ["N", 0.5034, 0.3412, 0.0133], ["N", 0.6649, 0.6664, 0.0146], ["N", 0.8385, 0.0064, 0.0161], ["N", 0.6678, 0.1683, 0.0146], ["N", 0.8339, 0.5041, 0.0129], ["N", 0.0017, 0.8388, 0.0153], ["N", 0.0021, 0.3371, 0.0137], ["Ga", 0.1675, 0.6667, 0.0579], ["Ga", 0.3335, 0.0001, 0.0583], ["Ga", 0.168, 0.1685, 0.0583], ["Ga", 0.3342, 0.5001, 0.0568], ["Ga", 0.498, 0.833, 0.0588], ["Ga", 0.5005, 0.3353, 0.0575], ["Ga", 0.6652, 0.6646, 0.0586], ["Ga", 0.835, 0.0019, 0.0593], ["Ga", 0.667, 0.1667, 0.0583], ["Ga", 0.8335, 0.5, 0.058], ["Ga", 0.0006, 0.8343, 0.0588], ["Ga", 0.0011, 0.3339, 0.0577], ["N", 0.0, 0.5, 0.0727], ["N", 0.1667, 0.8333, 0.0727], ["N", 0.0, 0.0, 0.0727], ["N", 0.1667, 0.3333, 0.0727], ["N", 0.3333, 0.6667, 0.0727], ["N", 0.3333, 0.1667, 0.0727], ["N", 0.5, 0.5, 0.0727], ["N", 0.6667, 0.8333, 0.0727], ["N", 0.5, 0.0, 0.0727], ["N", 0.6667, 0.3333, 0.0727], ["N", 0.8333, 0.6667, 0.0727], ["N", 0.8333, 0.1667, 0.0727], ["Ga", 0.0, 0.5, 0.1166], ["Ga", 0.1667, 0.8333, 0.1166], ["Ga", 0.0, 0.0, 0.1166], ["Ga", 0.1667, 0.3333, 0.1166], ["Ga", 0.3333, 0.6667, 0.1166], ["Ga", 0.3333, 0.1667, 0.1166], ["Ga", 0.5, 0.5, 0.1166], ["Ga", 0.6667, 0.8333, 0.1166], ["Ga", 0.5, 0.0, 0.1166], ["Ga", 0.6667, 0.3333, 0.1166], ["Ga", 0.8333, 0.6667, 0.1166], ["Ga", 0.8333, 0.1667, 0.1166], ["N", 0.1667, 0.6667, 0.131], ["N", 0.3333, 1.0, 0.131], ["N", 0.1667, 0.1667, 0.131], ["N", 0.3333, 0.5, 0.131], ["N", 0.5, 0.8333, 0.131], ["N", 0.5, 0.3333, 0.131], ["N", 0.6667, 0.6667, 0.131], ["N", 0.8333, 1.0, 0.131], ["N", 0.6667, 0.1667, 0.131], ["N", 0.8333, 0.5, 0.131], ["N", 0.0, 0.8333, 0.131], ["N", 1.0, 0.3333, 0.131], ["Ga", 0.1667, 0.6667, 0.1749], ["Ga", 0.3333, 1.0, 0.1749], ["Ga", 0.1667, 0.1667, 0.1749], ["Ga", 0.3333, 0.5, 0.1749], ["Ga", 0.5, 0.8333, 0.1749], ["Ga", 0.5, 0.3333, 0.1749], ["Ga", 0.6667, 0.6667, 0.1749], ["Ga", 0.8333, 1.0, 0.1749], ["Ga", 0.6667, 0.1667, 0.1749], ["Ga", 0.8333, 0.5, 0.1749], ["Ga", 0.0, 0.8333, 0.1749], ["Ga", 1.0, 0.3333, 0.1749], ["N", 0.0, 0.5, 0.1893], ["N", 0.1667, 0.8333, 0.1893], ["N", 0.0, 0.0, 0.1893], ["N", 0.1667, 0.3333, 0.1893], ["N", 0.3333, 0.6667, 0.1893], ["N", 0.3333, 0.1667, 0.1893], ["N", 0.5, 0.5, 0.1893], ["N", 0.6667, 0.8333, 0.1893], ["N", 0.5, 0.0, 0.1893], ["N", 0.6667, 0.3333, 0.1893], ["N", 0.8333, 0.6667, 0.1893], ["N", 0.8333, 0.1667, 0.1893], ["Ga", 0.0, 0.5, 0.2332], ["Ga", 0.1667, 0.8333, 0.2332], ["Ga", 0.0, 0.0, 0.2332], ["Ga", 0.1667, 0.3333, 0.2332], ["Ga", 0.3333, 0.6667, 0.2332], ["Ga", 0.3333, 0.1667, 0.2332], ["Ga", 0.5, 0.5, 0.2332], ["Ga", 0.6667, 0.8333, 0.2332], ["Ga", 0.5, 0.0, 0.2332], ["Ga", 0.6667, 0.3333, 0.2332], ["Ga", 0.8333, 0.6667, 0.2332], ["Ga", 0.8333, 0.1667, 0.2332], ["N", 0.1667, 0.6667, 0.2476], ["N", 0.3333, 1.0, 0.2476], ["N", 0.1667, 0.1667, 0.2476], ["N", 0.3333, 0.5, 0.2476], ["N", 0.5, 0.8333, 0.2476], ["N", 0.5, 0.3333, 0.2476], ["N", 0.6667, 0.6667, 0.2476], ["N", 0.8333, 1.0, 0.2476], ["N", 0.6667, 0.1667, 0.2476], ["N", 0.8333, 0.5, 0.2476], ["N", 0.0, 0.8333, 0.2476], ["N", 1.0, 0.3333, 0.2476], ["H", 0.3333, 1.0, 0.2705], ["H", 0.1667, 0.1667, 0.2705], ["H", 0.3333, 0.5, 0.2705], ["H", 0.5, 0.8333, 0.2705], ["H", 0.6667, 0.6667, 0.2705], ["H", 0.6667, 0.1667, 0.2705], ["H", 0.8333, 0.5, 0.2705], ["H", 0.0, 0.8333, 0.2705], ["H", 1.0, 0.3333, 0.2705], ["N", 0.9955, 0.5004, 0.6733], ["Zr", 0.199, 0.8905, 0.7605], ["N", 0.2677, 0.0862, 0.8948], ["O", 0.2925, 0.8816, 0.8564], ["O", 0.837, 0.3126, 0.7205], ["O", 0.5595, 0.2035, 0.8995], ["O", 0.607, 0.0641, 0.8513], ["O", 0.1331, 0.5569, 0.8455], ["N", 0.4246, 0.3098, 0.7843], ["N", 0.5392, 0.2201, 0.7268], ["O", 0.812, 0.4716, 0.8536], ["N", 0.2287, 0.3033, 0.8435], ["O", 0.8657, 0.3387, 0.8985], ["Ti", 0.3073, 0.5054, 0.9313], ["O", 0.7375, 0.7287, 0.858], ["Zr", 0.1988, 0.1647, 0.9333], ["O", 0.2064, 0.0381, 0.7948], ["O", 0.019, 0.6832, 0.7184], ["Zr", 0.628, 0.1324, 0.7534], ["O", 0.2969, 0.7915, 0.7289], ["O", 0.7855, 0.5427, 0.9136], ["Zr", 0.9922, 0.6711, 0.9342], ["O", 0.4244, 0.1604, 0.8416], ["O", 0.5077, 0.0013, 0.9578], ["Zr", 0.1838, 0.1638, 0.7015], ["Zr", 0.0194, 0.2786, 0.761], ["Ti", 0.5098, 0.1744, 0.6867], ["O", 0.1288, 0.8084, 0.9602], ["O", 0.1502, 0.8135, 0.6697], ["N", 0.6011, 0.5835, 0.7555], ["O", 0.1645, 0.7238, 0.7857], ["Ti", 0.452, 0.5158, 0.7844], ["Ti", 0.2222, 0.2536, 0.8016], ["O", 0.6211, 0.2017, 0.7974], ["Ti", 0.5102, 0.3753, 0.7387], ["O", 0.8382, 0.7092, 0.9591], ["O", 0.4326, 0.7343, 0.8462], ["Zr", 0.9753, 0.9459, 0.8029], ["O", 0.4987, 0.7021, 0.7168], ["Ti", 0.1472, 0.6395, 0.6972], ["N", 0.2366, 0.4077, 0.78], ["Zr", 0.1382, 0.8989, 0.8778], ["O", 0.7919, 0.847, 0.7236], ["Ti", 0.7356, 0.3893, 0.8908], ["O", 0.517, 0.5273, 0.9523], ["N", 0.9978, 0.1596, 0.7203], ["Zr", 0.9721, 0.51, 0.8195], ["Zr", 0.3693, 0.2781, 0.8708], ["N", 0.3459, 0.1598, 0.9578], ["Zr", 0.9852, 0.3163, 0.692], ["O", 0.6429, 0.3016, 0.9584], ["Zr", 0.6011, 0.594, 0.9107], ["O", 0.6755, 0.3172, 0.6695], ["O", 0.6872, 0.8614, 0.9646], ["Zr", 0.8183, 0.4811, 0.7041], ["O", 0.332, 0.3496, 0.9097], ["O", 0.0219, 0.4559, 0.7808], ["O", 0.9774, 0.8697, 0.9082], ["O", 0.4417, 0.8963, 0.9002], ["Ti", 0.4454, 0.8415, 0.7012], ["O", 0.9878, 0.1569, 0.8912], ["O", 0.8307, 0.5939, 0.8081], ["O", 0.3454, 0.1695, 0.6713], ["Zr", 0.0829, 0.3445, 0.8649], ["Ti", 0.502, 0.1559, 0.9412], ["N", 0.0275, 0.1396, 0.7912], ["Ti", 0.0237, 0.825, 0.6926], ["O", 0.6295, 0.9409, 0.7935], ["N", 0.3526, 0.6706, 0.9556], ["N", 0.3187, 0.684, 0.6745], ["O", 0.9203, 0.3072, 0.8335], ["Zr", 0.8736, 0.9468, 0.8786], ["N", 0.7244, 0.8368, 0.911], ["Zr", 0.6657, 0.6721, 0.6962], ["O", 0.8009, 0.5178, 0.7489], ["Ti", 0.4595, 0.0365, 0.8715], ["O", 0.7944, 0.977, 0.8388], ["N", 0.0044, 0.99, 0.6741], ["N", 0.167, 0.4783, 0.9012], ["N", 0.4908, 0.9997, 0.6756], ["Zr", 0.9797, 0.3307, 0.9345], ["Ti", 0.8012, 0.6499, 0.7714], ["Zr", 0.7489, 0.1245, 0.8175], ["O", 0.8456, 0.1389, 0.6695], ["O", 0.5575, 0.5699, 0.8196], ["Ti", 0.6959, 0.5602, 0.8438], ["O", 0.7653, 0.8074, 0.7896], ["Ti", 0.8411, 0.8679, 0.9448], ["O", 0.8165, 0.1822, 0.773], ["Zr", 0.2331, 0.6034, 0.7665], ["O", 0.9832, 0.8182, 0.7699], ["N", 0.4424, 0.6827, 0.7812], ["Zr", 0.6234, 0.81, 0.7564], ["Zr", 0.6006, 0.7823, 0.8255], ["O", 0.0149, 0.9266, 0.8473], ["O", 0.156, 0.9763, 0.7217], ["N", 0.8437, 0.6779, 0.6755], ["Zr", 0.3279, 0.4978, 0.6973], ["O", 0.4951, 0.553, 0.6679], ["N", 0.4498, 0.6462, 0.9029], ["Zr", 0.5221, 0.8266, 0.9339], ["O", 0.989, 0.5022, 0.9565], ["O", 0.6958, 0.8498, 0.6707], ["Ti", 0.8609, 0.9993, 0.6943], ["O", 0.6272, 0.4738, 0.7049], ["O", 0.8434, 0.1794, 0.9587], ["Ti", 0.4267, 0.1539, 0.7995], ["O", 0.0071, 0.0215, 0.9588], ["N", 0.1767, 0.3298, 0.6726], ["O", 0.4091, 0.0196, 0.7692], ["N", 0.3423, 0.3439, 0.7231], ["O", 0.1155, 0.7181, 0.8976], ["N", 0.5779, 0.4487, 0.8746], ["Zr", 0.2926, 0.6914, 0.879], ["N", 0.1618, 0.331, 0.9541], ["O", 0.6042, 0.9611, 0.731], ["N", 0.1564, 0.497, 0.723]]}, "structure_after_r2scan": {"lattice_angstrom": [[9.567, 5.524, 0.0], [-9.567, 5.524, 0.0], [0.0, 0.0, 44.543]], "sites_fractional": [["Ga", 0.0016, 0.5025, 0.6304], ["Ga", 0.1689, 0.8321, 0.6271], ["Ga", 0.0009, 0.9977, 0.6303], ["Ga", 0.1706, 0.3317, 0.6302], ["Ga", 0.3336, 0.6674, 0.6309], ["Ga", 0.3347, 0.1654, 0.6295], ["Ga", 0.5004, 0.5029, 0.6278], ["Ga", 0.6699, 0.8339, 0.6291], ["Ga", 0.5007, 0.9966, 0.6316], ["Ga", 0.672, 0.3333, 0.6288], ["Ga", 0.8372, 0.667, 0.6315], ["Ga", 0.8314, 0.1596, 0.6282], ["N", 0.1679, 0.665, 0.6146], ["N", 0.3367, 0.0001, 0.6154], ["N", 0.1683, 0.1642, 0.6155], ["N", 0.3322, 0.5007, 0.6148], ["N", 0.5018, 0.8326, 0.6159], ["N", 0.5026, 0.3342, 0.6161], ["N", 0.6716, 0.6676, 0.6153], ["N", 0.8365, 0.9977, 0.6143], ["N", 0.6664, 0.1631, 0.6153], ["N", 0.8352, 0.5011, 0.6155], ["N", 0.001, 0.8324, 0.615], ["N", 0.0002, 0.3319, 0.6164], ["Ga", 0.1669, 0.6659, 0.5713], ["Ga", 0.3344, 0.0003, 0.5716], ["Ga", 0.1666, 0.1662, 0.5717], ["Ga", 0.3326, 0.5004, 0.5715], ["Ga", 0.5, 0.8333, 0.572], ["Ga", 0.5003, 0.3335, 0.5717], ["Ga", 0.6682, 0.6673, 0.5717], ["Ga", 0.834, 0.9995, 0.5711], ["Ga", 0.6661, 0.1656, 0.5716], ["Ga", 0.834, 0.5009, 0.5717], ["Ga", 0.9993, 0.8331, 0.5716], ["Ga", 0.0004, 0.3336, 0.5721], ["N", 0.0, 0.5, 0.5572], ["N", 0.1667, 0.8333, 0.5572], ["N", 0.0, 0.0, 0.5572], ["N", 0.1667, 0.3333, 0.5572], ["N", 0.3333, 0.6667, 0.5572], ["N", 0.3333, 0.1667, 0.5572], ["N", 0.5, 0.5, 0.5572], ["N", 0.6667, 0.8333, 0.5572], ["N", 0.5, 0.0, 0.5572], ["N", 0.6667, 0.3333, 0.5572], ["N", 0.8333, 0.6667, 0.5572], ["N", 0.8333, 0.1667, 0.5572], ["Ga", 0.0, 0.5, 0.5133], ["Ga", 0.1667, 0.8333, 0.5133], ["Ga", 0.0, 0.0, 0.5133], ["Ga", 0.1667, 0.3333, 0.5133], ["Ga", 0.3333, 0.6667, 0.5133], ["Ga", 0.3333, 0.1667, 0.5133], ["Ga", 0.5, 0.5, 0.5133], ["Ga", 0.6667, 0.8333, 0.5133], ["Ga", 0.5, 0.0, 0.5133], ["Ga", 0.6667, 0.3333, 0.5133], ["Ga", 0.8333, 0.6667, 0.5133], ["Ga", 0.8333, 0.1667, 0.5133], ["N", 0.1667, 0.6667, 0.4989], ["N", 0.3333, 1.0, 0.4989], ["N", 0.1667, 0.1667, 0.4989], ["N", 0.3333, 0.5, 0.4989], ["N", 0.5, 0.8333, 0.4989], ["N", 0.5, 0.3333, 0.4989], ["N", 0.6667, 0.6667, 0.4989], ["N", 0.8333, 1.0, 0.4989], ["N", 0.6667, 0.1667, 0.4989], ["N", 0.8333, 0.5, 0.4989], ["N", 0.0, 0.8333, 0.4989], ["N", 1.0, 0.3333, 0.4989], ["Ga", 0.1667, 0.6667, 0.455], ["Ga", 0.3333, 1.0, 0.455], ["Ga", 0.1667, 0.1667, 0.455], ["Ga", 0.3333, 0.5, 0.455], ["Ga", 0.5, 0.8333, 0.455], ["Ga", 0.5, 0.3333, 0.455], ["Ga", 0.6667, 0.6667, 0.455], ["Ga", 0.8333, 1.0, 0.455], ["Ga", 0.6667, 0.1667, 0.455], ["Ga", 0.8333, 0.5, 0.455], ["Ga", 0.0, 0.8333, 0.455], ["Ga", 1.0, 0.3333, 0.455], ["N", 0.0, 0.5, 0.4406], ["N", 0.1667, 0.8333, 0.4406], ["N", 0.0, 0.0, 0.4406], ["N", 0.1667, 0.3333, 0.4406], ["N", 0.3333, 0.6667, 0.4406], ["N", 0.3333, 0.1667, 0.4406], ["N", 0.5, 0.5, 0.4406], ["N", 0.6667, 0.8333, 0.4406], ["N", 0.5, 0.0, 0.4406], ["N", 0.6667, 0.3333, 0.4406], ["N", 0.8333, 0.6667, 0.4406], ["N", 0.8333, 0.1667, 0.4406], ["Ga", 0.0, 0.5, 0.3967], ["Ga", 0.1667, 0.8333, 0.3967], ["Ga", 0.0, 0.0, 0.3967], ["Ga", 0.1667, 0.3333, 0.3967], ["Ga", 0.3333, 0.6667, 0.3967], ["Ga", 0.3333, 0.1667, 0.3967], ["Ga", 0.5, 0.5, 0.3967], ["Ga", 0.6667, 0.8333, 0.3967], ["Ga", 0.5, 0.0, 0.3967], ["Ga", 0.6667, 0.3333, 0.3967], ["Ga", 0.8333, 0.6667, 0.3967], ["Ga", 0.8333, 0.1667, 0.3967], ["N", 0.1667, 0.6667, 0.3823], ["N", 0.3333, 1.0, 0.3823], ["N", 0.1667, 0.1667, 0.3823], ["N", 0.3333, 0.5, 0.3823], ["N", 0.5, 0.8333, 0.3823], ["N", 0.5, 0.3333, 0.3823], ["N", 0.6667, 0.6667, 0.3823], ["N", 0.8333, 1.0, 0.3823], ["N", 0.6667, 0.1667, 0.3823], ["N", 0.8333, 0.5, 0.3823], ["N", 0.0, 0.8333, 0.3823], ["N", 1.0, 0.3333, 0.3823], ["H", 0.3333, 1.0, 0.3594], ["H", 0.1667, 0.1667, 0.3594], ["H", 0.3333, 0.5, 0.3594], ["H", 0.5, 0.8333, 0.3594], ["H", 0.6667, 0.6667, 0.3594], ["H", 0.6667, 0.1667, 0.3594], ["H", 0.8333, 0.5, 0.3594], ["H", 0.0, 0.8333, 0.3594], ["H", 1.0, 0.3333, 0.3594], ["Ga", 0.9987, 0.5023, 0.0001], ["Ga", 0.1638, 0.8332, 0.0002], ["Ga", 0.0015, 0.0049, 0.0019], ["Ga", 0.1643, 0.3342, 0.9977], ["Ga", 0.3311, 0.6653, 0.9982], ["Ga", 0.3347, 0.1676, 0.0003], ["Ga", 0.4997, 0.5036, 0.9957], ["Ga", 0.6649, 0.836, 0.0055], ["Ga", 0.4987, 0.998, 0.0011], ["Ga", 0.6633, 0.3313, 0.9999], ["Ga", 0.8307, 0.672, 0.0022], ["Ga", 0.8304, 0.1654, 0.0004], ["N", 0.1654, 0.6663, 0.0142], ["N", 0.3316, 0.9984, 0.0146], ["N", 0.1684, 0.1703, 0.0143], ["N", 0.3332, 0.4988, 0.0131], ["N", 0.495, 0.832, 0.0156], ["N", 0.5004, 0.3387, 0.0135], ["N", 0.6616, 0.6646, 0.015], ["N", 0.8357, 0.0041, 0.0162], ["N", 0.6647, 0.1662, 0.015], ["N", 0.8304, 0.5018, 0.0133], ["N", 0.9989, 0.8368, 0.0155], ["N", 0.9986, 0.3357, 0.014], ["Ga", 0.1671, 0.6665, 0.0579], ["Ga", 0.3329, 0.9997, 0.0582], ["Ga", 0.1674, 0.1681, 0.0581], ["Ga", 0.3338, 0.4996, 0.0569], ["Ga", 0.4978, 0.8328, 0.0589], ["Ga", 0.5, 0.3351, 0.0575], ["Ga", 0.6648, 0.6645, 0.0586], ["Ga", 0.8347, 0.0017, 0.0593], ["Ga", 0.6665, 0.1665, 0.0584], ["Ga", 0.833, 0.4997, 0.058], ["Ga", 0.0004, 0.8342, 0.0588], ["Ga", 0.0007, 0.3338, 0.0578], ["N", 0.0, 0.5, 0.0727], ["N", 0.1667, 0.8333, 0.0727], ["N", 0.0, 0.0, 0.0727], ["N", 0.1667, 0.3333, 0.0727], ["N", 0.3333, 0.6667, 0.0727], ["N", 0.3333, 0.1667, 0.0727], ["N", 0.5, 0.5, 0.0727], ["N", 0.6667, 0.8333, 0.0727], ["N", 0.5, 0.0, 0.0727], ["N", 0.6667, 0.3333, 0.0727], ["N", 0.8333, 0.6667, 0.0727], ["N", 0.8333, 0.1667, 0.0727], ["Ga", 0.0, 0.5, 0.1166], ["Ga", 0.1667, 0.8333, 0.1166], ["Ga", 0.0, 0.0, 0.1166], ["Ga", 0.1667, 0.3333, 0.1166], ["Ga", 0.3333, 0.6667, 0.1166], ["Ga", 0.3333, 0.1667, 0.1166], ["Ga", 0.5, 0.5, 0.1166], ["Ga", 0.6667, 0.8333, 0.1166], ["Ga", 0.5, 0.0, 0.1166], ["Ga", 0.6667, 0.3333, 0.1166], ["Ga", 0.8333, 0.6667, 0.1166], ["Ga", 0.8333, 0.1667, 0.1166], ["N", 0.1667, 0.6667, 0.131], ["N", 0.3333, 1.0, 0.131], ["N", 0.1667, 0.1667, 0.131], ["N", 0.3333, 0.5, 0.131], ["N", 0.5, 0.8333, 0.131], ["N", 0.5, 0.3333, 0.131], ["N", 0.6667, 0.6667, 0.131], ["N", 0.8333, 1.0, 0.131], ["N", 0.6667, 0.1667, 0.131], ["N", 0.8333, 0.5, 0.131], ["N", 0.0, 0.8333, 0.131], ["N", 1.0, 0.3333, 0.131], ["Ga", 0.1667, 0.6667, 0.1749], ["Ga", 0.3333, 1.0, 0.1749], ["Ga", 0.1667, 0.1667, 0.1749], ["Ga", 0.3333, 0.5, 0.1749], ["Ga", 0.5, 0.8333, 0.1749], ["Ga", 0.5, 0.3333, 0.1749], ["Ga", 0.6667, 0.6667, 0.1749], ["Ga", 0.8333, 1.0, 0.1749], ["Ga", 0.6667, 0.1667, 0.1749], ["Ga", 0.8333, 0.5, 0.1749], ["Ga", 0.0, 0.8333, 0.1749], ["Ga", 1.0, 0.3333, 0.1749], ["N", 0.0, 0.5, 0.1893], ["N", 0.1667, 0.8333, 0.1893], ["N", 0.0, 0.0, 0.1893], ["N", 0.1667, 0.3333, 0.1893], ["N", 0.3333, 0.6667, 0.1893], ["N", 0.3333, 0.1667, 0.1893], ["N", 0.5, 0.5, 0.1893], ["N", 0.6667, 0.8333, 0.1893], ["N", 0.5, 0.0, 0.1893], ["N", 0.6667, 0.3333, 0.1893], ["N", 0.8333, 0.6667, 0.1893], ["N", 0.8333, 0.1667, 0.1893], ["Ga", 0.0, 0.5, 0.2332], ["Ga", 0.1667, 0.8333, 0.2332], ["Ga", 0.0, 0.0, 0.2332], ["Ga", 0.1667, 0.3333, 0.2332], ["Ga", 0.3333, 0.6667, 0.2332], ["Ga", 0.3333, 0.1667, 0.2332], ["Ga", 0.5, 0.5, 0.2332], ["Ga", 0.6667, 0.8333, 0.2332], ["Ga", 0.5, 0.0, 0.2332], ["Ga", 0.6667, 0.3333, 0.2332], ["Ga", 0.8333, 0.6667, 0.2332], ["Ga", 0.8333, 0.1667, 0.2332], ["N", 0.1667, 0.6667, 0.2476], ["N", 0.3333, 1.0, 0.2476], ["N", 0.1667, 0.1667, 0.2476], ["N", 0.3333, 0.5, 0.2476], ["N", 0.5, 0.8333, 0.2476], ["N", 0.5, 0.3333, 0.2476], ["N", 0.6667, 0.6667, 0.2476], ["N", 0.8333, 1.0, 0.2476], ["N", 0.6667, 0.1667, 0.2476], ["N", 0.8333, 0.5, 0.2476], ["N", 0.0, 0.8333, 0.2476], ["N", 1.0, 0.3333, 0.2476], ["H", 0.3333, 1.0, 0.2705], ["H", 0.1667, 0.1667, 0.2705], ["H", 0.3333, 0.5, 0.2705], ["H", 0.5, 0.8333, 0.2705], ["H", 0.6667, 0.6667, 0.2705], ["H", 0.6667, 0.1667, 0.2705], ["H", 0.8333, 0.5, 0.2705], ["H", 0.0, 0.8333, 0.2705], ["H", 1.0, 0.3333, 0.2705], ["N", 0.9999, 0.503, 0.6733], ["Zr", 0.1676, 0.8533, 0.7561], ["N", 0.2383, 0.0812, 0.8953], ["O", 0.2778, 0.8763, 0.8571], ["O", 0.8712, 0.3332, 0.7219], ["O", 0.5465, 0.188, 0.9005], ["O", 0.5945, 0.0475, 0.852], ["O", 0.1099, 0.545, 0.8465], ["N", 0.4037, 0.2935, 0.7856], ["N", 0.5386, 0.2069, 0.728], ["O", 0.7949, 0.4614, 0.8552], ["N", 0.2021, 0.2917, 0.8441], ["O", 0.8539, 0.3305, 0.8991], ["Ti", 0.2944, 0.4992, 0.9317], ["O", 0.7108, 0.709, 0.8596], ["Zr", 0.191, 0.162, 0.9345], ["O", 0.1786, 0.0458, 0.8013], ["O", 0.0329, 0.6956, 0.7192], ["Zr", 0.5728, 0.0829, 0.7578], ["O", 0.3046, 0.8039, 0.7245], ["O", 0.7708, 0.5323, 0.9148], ["Zr", 0.9783, 0.6671, 0.9344], ["O", 0.4091, 0.1526, 0.8444], ["O", 0.4998, 0.9936, 0.9587], ["Zr", 0.1832, 0.1609, 0.7018], ["Zr", 0.9802, 0.2614, 0.7602], ["Ti", 0.5129, 0.1711, 0.6873], ["O", 0.1194, 0.7996, 0.9606], ["O", 0.1539, 0.8165, 0.6687], ["N", 0.5911, 0.5618, 0.7582], ["O", 0.1518, 0.7061, 0.7839], ["Ti", 0.4346, 0.4912, 0.7852], ["Ti", 0.188, 0.2363, 0.8028], ["O", 0.5807, 0.1644, 0.8], ["Ti", 0.5071, 0.3654, 0.7392], ["O", 0.8301, 0.7047, 0.9603], ["O", 0.4106, 0.7211, 0.8463], ["Zr", 0.9546, 0.9377, 0.8043], ["O", 0.4991, 0.6888, 0.7164], ["Ti", 0.1574, 0.6441, 0.6963], ["N", 0.2164, 0.3903, 0.7792], ["Zr", 0.1215, 0.891, 0.878], ["O", 0.7872, 0.8383, 0.7232], ["Ti", 0.7197, 0.3789, 0.892], ["O", 0.5101, 0.523, 0.9532], ["N", 0.9941, 0.1551, 0.7198], ["Zr", 0.9496, 0.4928, 0.8202], ["Zr", 0.3464, 0.2693, 0.871], ["N", 0.338, 0.1513, 0.9581], ["Zr", 0.9922, 0.318, 0.6901], ["O", 0.6351, 0.2929, 0.9591], ["Zr", 0.5831, 0.5807, 0.9105], ["O", 0.6793, 0.3158, 0.6704], ["O", 0.6799, 0.8571, 0.9648], ["Zr", 0.8244, 0.4781, 0.7051], ["O", 0.3266, 0.3467, 0.9109], ["O", 0.0053, 0.4395, 0.7817], ["O", 0.9562, 0.852, 0.909], ["O", 0.4244, 0.8861, 0.9012], ["Ti", 0.4536, 0.841, 0.6994], ["O", 0.9641, 0.1421, 0.8906], ["O", 0.8129, 0.5782, 0.809], ["O", 0.3478, 0.1654, 0.6717], ["Zr", 0.0554, 0.3304, 0.866], ["Ti", 0.4944, 0.1471, 0.9419], ["N", 0.9877, 0.1295, 0.7934], ["Ti", 0.025, 0.8261, 0.6909], ["O", 0.6055, 0.9226, 0.7922], ["N", 0.3448, 0.6632, 0.9563], ["N", 0.3234, 0.6796, 0.6736], ["O", 0.8932, 0.2922, 0.8342], ["Zr", 0.8512, 0.9315, 0.8784], ["N", 0.7075, 0.8265, 0.9116], ["Zr", 0.6684, 0.6672, 0.6947], ["O", 0.8142, 0.5263, 0.7487], ["Ti", 0.4495, 0.0267, 0.8719], ["O", 0.7708, 0.955, 0.838], ["N", 0.0025, 0.9881, 0.6738], ["N", 0.1511, 0.4685, 0.9019], ["N", 0.4966, 0.9994, 0.6748], ["Zr", 0.9676, 0.3276, 0.9354], ["Ti", 0.7902, 0.6394, 0.7726], ["Zr", 0.7316, 0.106, 0.8171], ["O", 0.8443, 0.1377, 0.6698], ["O", 0.5311, 0.5488, 0.8214], ["Ti", 0.6744, 0.5433, 0.8447], ["O", 0.7481, 0.7914, 0.7898], ["Ti", 0.8314, 0.8606, 0.9445], ["O", 0.7783, 0.1713, 0.7719], ["Zr", 0.2195, 0.5779, 0.768], ["O", 0.9734, 0.8131, 0.7715], ["N", 0.4303, 0.6641, 0.7815], ["Zr", 0.6111, 0.7907, 0.7564], ["Zr", 0.5741, 0.761, 0.8251], ["O", 0.9885, 0.906, 0.8484], ["O", 0.1464, 0.9736, 0.7209], ["N", 0.8468, 0.6741, 0.6751], ["Zr", 0.3316, 0.4963, 0.6979], ["O", 0.4975, 0.5446, 0.6678], ["N", 0.435, 0.6381, 0.9034], ["Zr", 0.5126, 0.8187, 0.9336], ["O", 0.9773, 0.4971, 0.9573], ["O", 0.6907, 0.846, 0.6706], ["Ti", 0.8592, 0.997, 0.6949], ["O", 0.6312, 0.4708, 0.707], ["O", 0.8351, 0.174, 0.9595], ["Ti", 0.39, 0.1343, 0.8022], ["O", 0.9989, 0.0143, 0.9591], ["N", 0.1805, 0.327, 0.6727], ["O", 0.363, 0.9977, 0.7708], ["N", 0.3442, 0.3393, 0.7231], ["O", 0.1019, 0.7115, 0.8981], ["N", 0.5615, 0.4319, 0.8759], ["Zr", 0.2725, 0.6803, 0.8796], ["N", 0.152, 0.3273, 0.9548], ["O", 0.5973, 0.9446, 0.7308], ["N", 0.1658, 0.5052, 0.7221]]}, "definitions": "The barrier for holes is the channel's valence edge less the insulator's, and that for electrons is the insulator's conduction edge less the channel's. By our own rule, the glass's valence edge passes over one filled level for every 20 anions, which in oxides usually puts it 0.2 to 0.7 eV under the highest, and with nitrogen can put it further. Its conduction edge passes over up to as many empty levels that are spread over fewer than ten atoms.", "run_times": ["r²SCAN and HSE06 on the channel's crystal (4 atoms): 11 s on 16 vCPUs (Intel Xeon).", "melt, quench and vibrations of the glass with PET-MAD, 6 runs (104 atoms): 2,060 to 2,175 s each on 4 vCPUs (AMD EPYC).", "r²SCAN relaxation of the glass in the DFT code, 6 runs (104 atoms): 117 to 551 s each on 16 vCPUs (AMD EPYC, Intel Xeon).", "levels of the glass in the DFT code, once with HSE06 and twice with dielectric-dependent PBE0, 6 runs (104 atoms): 283 to 658 s each on 16 vCPUs (AMD EPYC, Intel Xeon).", "melt and quench of the insulator on the channel with PET-MAD, 10 runs (285 atoms): 1,115 to 1,453 s each on 16 vCPUs (AMD EPYC, Intel Xeon).", "r²SCAN relaxation of the stack in the DFT code, 10 runs (375 atoms): 290 to 982 s each on 16 vCPUs (AMD EPYC, Intel Xeon)."]}